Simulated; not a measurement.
{"material": "amorphous Sb₂₄Te₃₉Se₃₇", "family": "selector and phase-change alloys", "design": {"base": "Sb", "second": "Se", "second_percent": 37, "third": "Te", "third_percent": 39, "fourth": null, "fourth_percent": 0}, "nominal_atomic_percent": {"Sb": 24.0, "Se": 37.0, "Te": 39.0}, "method": "One cell of this glass, which learned potentials quenched from the melt and DFT then relaxed. One cell's values scatter about the glass's. The melts were cooled under a load, which was chosen to bring six trial glasses near their measured densities. So fast a quench leaves more disorder than a real glass has, and the composition may really crystallise or unmix. VASP then calculated the cells in r²SCAN+rVV10 at one k-point, without spin. A cell counts as relaxed if no force is over 0.15 eV/Å. A learned potential proposes how the ions follow a strain or a field, and directions in which it slides are pinned. That can leave one cell's modulus a fifth too high. The moduli are Voigt's averages, an upper bound. Neighbours are counted within 0.4 Å of the sum of their covalent radii but not across four-membered rings, and their means are over the atoms. The mean bond length averages each kind of bond's median. The formation energy is from the elements' crystals and molecules, whose runs had their own cutoff and k-meshes, with no correction. The electrons' responses are plain r²SCAN's. The spectrum is of independent electrons on a finer mesh, with the empty bands raised by HSE06's shift. Tauc's line is fitted where α is 100,000 to 400,000 per cm. The index is at 1550 nm, from that spectrum alone. The index leaves out the defects' absorption, below the Tauc gap or under 0.25 eV in r²SCAN. A nearly gapless cell's index can be a fifth from the others'.", "check_against_measurements": {"summary": "Against measurements on chalcogenide films and glasses, this method's mean error, and its root-mean-square error in a change, were: density 3% low and 4% (32 cases, and 1 with no value); Young's modulus 14% low and 20% (32 cases); index 7% high and 11% (18 cases); dielectric constant κ 4% high and 24% (8 cases, and 2 with no value); Tauc gap 22% low and 29% (27 cases). Over amorphous materials of all sorts, they were 1% high and 2% for 50 bond lengths, and 1% high and 13% for 53 coordination numbers. Between like materials the Tauc gap did no better than predicting no change. There were too few cases to judge dielectric constant κ. No formation energy or thermal conductivity was compared.", "properties": {"density": {"bar": "met", "least_change_taken_as_resolved": "10%"}, "Young's modulus": {"bar": "missed, with an error in a change of 20%, against a bar of 13% and 44% for predicting no change", "least_change_taken_as_resolved": "22%"}, "refractive index": {"bar": "missed, with an error in a change of 11%, against a bar of 3.5% and 22% for predicting no change", "least_change_taken_as_resolved": "13%"}, "mean bond length": {"bar": "missed, with an error in a change of 2.7% among films, against a bar of 2% and 22% for predicting no change", "least_change_taken_as_resolved": "4%"}, "mean coordination number": {"bar": "missed, with an error in a change of 13% (15% among films), against a bar of 10% and 69% for predicting no change", "least_change_taken_as_resolved": "17%"}}, "failed": {"Tauc gap, between like materials": "an error in a change of 29%, against a bar of 9% and 24% for predicting no change"}}, "atoms_in_the_cell": {"Sb": 24, "Se": 37, "Te": 39}, "density_g_per_cm3": 5.464, "youngs_modulus_gpa": 20.215, "mean_coordination": 2.46, "mean_bond_length_angstrom": 2.721, "formation_energy_ev_per_atom": -0.054, "bulk_modulus_gpa": 15.595, "shear_modulus_gpa": 7.872, "failures": [], "structure_from_the_learned_potential": {"cubic_cell_side_angstrom": 14.721, "positions_angstrom": {"Sb": [[2.503, 11.732, 14.209], [10.422, 4.305, 6.635], [8.75, 8.094, 6.322], [5.109, 8.301, 4.199], [8.675, 9.795, 12.829], [3.47, 0.3, 0.214], [1.602, 8.18, 5.902], [1.867, 4.973, 13.059], [4.331, 5.398, 1.742], [7.715, 11.582, 5.13], [13.96, 3.266, 8.185], [8.587, 8.76, 2.265], [9.329, 7.155, 10.104], [14.675, 13.513, 1.684], [11.296, 12.518, 3.07], [13.862, 5.214, 4.495], [3.407, 13.299, 8.145], [9.642, 6.28, 14.125], [5.92, 6.251, 12.266], [12.54, 7.507, 7.714], [11.413, 2.696, 2.523], [8.051, 12.407, 1.029], [0.887, 2.886, 1.851], [1.422, 6.685, 9.824]], "Se": [[3.474, 2.29, 1.832], [0.612, 0.253, 14.406], [0.102, 0.755, 3.434], [9.762, 10.062, 4.466], [0.362, 5.871, 7.186], [12.157, 14.189, 1.276], [4.786, 13.942, 6.065], [8.264, 5.104, 11.765], [1.852, 5.602, 0.887], [6.065, 1.649, 7.704], [10.757, 8.183, 12.682], [4.571, 10.235, 14.126], [10.446, 9.137, 8.355], [13.056, 4.618, 1.958], [11.336, 6.682, 5.508], [7.907, 6.105, 8.016], [6.723, 9.77, 6.791], [1.423, 3.907, 4.182], [7.499, 8.926, 10.619], [4.721, 4.069, 11.018], [6.087, 2.162, 3.939], [12.139, 14.059, 5.058], [9.01, 13.762, 3.027], [2.85, 7.179, 12.212], [7.351, 8.13, 14.325], [12.437, 2.949, 5.634], [3.266, 13.311, 2.188], [3.493, 6.487, 5.195], [4.42, 7.979, 1.705], [5.588, 12.12, 8.956], [0.746, 3.41, 10.497], [6.9, 1.562, 12.791], [12.813, 0.968, 9.115], [5.616, 4.62, 14.306], [7.222, 6.806, 4.132], [10.013, 10.647, 0.863], [10.625, 7.137, 1.819]], "Te": [[8.545, 2.243, 4.546], [2.789, 8.883, 8.693], [7.387, 3.022, 9.575], [0.455, 7.681, 3.185], [13.383, 11.014, 14.425], [1.937, 11.943, 11.384], [9.349, 4.545, 3.123], [9.806, 2.647, 0.122], [13.953, 8.257, 10.785], [11.981, 4.629, 13.276], [14.047, 6.462, 13.151], [13.892, 12.883, 12.287], [2.622, 14.671, 4.473], [11.684, 4.945, 9.195], [10.245, 13.497, 13.244], [14.566, 14.243, 7.886], [1.499, 1.492, 6.927], [9.288, 13.239, 10.682], [8.714, 14.399, 7.238], [13.474, 10.166, 6.068], [0.889, 9.472, 14.519], [13.022, 9.368, 3.302], [14.468, 10.6, 8.927], [3.106, 10.672, 5.253], [3.923, 4.909, 8.73], [5.091, 3.351, 6.039], [4.715, 10.831, 11.053], [9.851, 1.898, 8.656], [5.82, 12.486, 13.032], [6.164, 11.104, 2.81], [10.944, 12.804, 6.925], [0.777, 12.2, 5.239], [6.49, 0.601, 0.422], [3.761, 1.019, 9.696], [1.426, 1.039, 11.199], [6.652, 14.453, 10.97], [11.297, 1.354, 12.91], [12.288, 11.566, 10.379], [5.324, 7.274, 8.47]]}}, "structure_relaxed_by_dft": {"cubic_cell_side_angstrom": 14.871, "positions_angstrom": {"Sb": [[2.573, 11.608, 14.438], [10.588, 4.432, 6.581], [8.871, 8.115, 6.292], [5.168, 8.349, 4.326], [8.904, 9.869, 12.94], [3.601, 0.206, 0.297], [1.61, 8.364, 5.966], [1.75, 5.077, 13.226], [4.438, 5.416, 1.689], [7.88, 11.654, 5.168], [14.152, 3.418, 8.241], [8.649, 8.848, 2.213], [9.426, 7.223, 10.201], [0.0, 13.62, 1.777], [11.442, 12.751, 3.117], [14.072, 5.238, 4.618], [3.475, 13.287, 8.084], [9.751, 6.34, 14.313], [6.022, 6.216, 12.288], [12.71, 7.613, 7.742], [11.458, 2.711, 2.614], [8.11, 12.557, 1.032], [0.864, 2.821, 1.861], [1.487, 6.953, 9.988]], "Se": [[3.453, 2.279, 1.807], [0.708, 0.131, 14.614], [0.146, 0.777, 3.501], [9.853, 10.081, 4.467], [0.407, 5.751, 7.106], [12.361, 14.314, 1.275], [4.867, 14.002, 6.072], [8.349, 5.116, 11.822], [1.952, 5.734, 0.862], [6.054, 1.639, 7.807], [10.937, 8.172, 12.801], [4.552, 10.012, 14.078], [10.636, 9.111, 8.393], [13.137, 4.638, 2.096], [11.629, 6.767, 5.456], [7.937, 6.218, 8.136], [6.966, 9.852, 6.871], [1.458, 3.945, 4.158], [7.691, 9.072, 10.711], [4.744, 4.051, 11.134], [6.035, 2.218, 4.012], [12.168, 14.364, 5.081], [9.149, 13.983, 2.949], [2.851, 7.224, 12.268], [7.523, 8.222, 14.383], [12.625, 3.058, 5.699], [3.233, 13.384, 2.306], [3.474, 6.648, 5.359], [4.622, 7.987, 1.794], [5.591, 12.224, 9.107], [0.671, 3.414, 10.64], [6.826, 1.479, 13.153], [12.834, 1.084, 9.056], [5.862, 4.727, 14.484], [7.264, 6.842, 4.325], [10.06, 10.751, 0.914], [10.691, 7.221, 1.807]], "Te": [[8.506, 2.295, 4.585], [2.884, 9.064, 8.754], [7.37, 2.991, 9.643], [0.37, 7.712, 3.265], [13.574, 11.035, 14.726], [1.823, 12.03, 11.657], [9.39, 4.597, 3.213], [9.936, 2.654, 0.144], [14.103, 8.562, 10.755], [12.189, 4.6, 13.792], [14.14, 6.551, 13.204], [14.036, 12.964, 12.65], [2.722, 14.798, 4.48], [11.836, 5.08, 9.183], [10.349, 13.669, 13.273], [14.698, 14.639, 7.876], [1.68, 1.636, 7.094], [9.244, 13.615, 10.761], [8.846, 14.706, 7.326], [13.556, 10.395, 5.98], [0.884, 9.395, 14.625], [13.188, 9.51, 3.272], [14.492, 10.886, 9.046], [3.019, 10.705, 4.964], [3.957, 4.98, 8.87], [5.101, 3.384, 6.148], [4.616, 10.857, 11.142], [9.941, 2.067, 8.705], [5.918, 12.274, 13.2], [6.278, 11.217, 2.824], [11.026, 13.066, 6.962], [0.747, 12.368, 5.317], [6.556, 0.66, 0.688], [3.589, 1.052, 9.559], [1.297, 0.982, 11.136], [6.599, 14.504, 11.328], [11.389, 1.401, 13.033], [12.412, 11.894, 10.561], [5.489, 7.27, 8.65]]}}, "run_times": ["melt and quench on a learned NEP in LAMMPS, and an anneal on PET-MAD-S 1.6, 6 runs (100 atoms): 1,031 to 1,095 s each on 4 vCPUs (AMD EPYC).", "r²SCAN+rVV10 relaxation in VASP, 6 runs (100 atoms): 901 to 1,403 s each on 16 vCPUs (AMD EPYC, Intel Xeon).", "a step, with no result, 4 runs: 85 to 182 s each on 16 vCPUs (AMD EPYC, Intel Xeon).", "r²SCAN+rVV10 elastic constants in VASP, 6 runs (100 atoms): 930 to 1,779 s each on 16 vCPUs (AMD EPYC, Intel Xeon).", "HSE06 levels in VASP, 4 runs (100 atoms): 212 to 303 s each on 16 vCPUs (AMD EPYC, Intel Xeon).", "r²SCAN optical spectrum in VASP, 4 runs (100 atoms): 396 to 916 s each on 16 vCPUs (AMD EPYC, Intel Xeon)."]}